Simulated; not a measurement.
{"formula": "BiNbNiSe3", "space_group": "P2_1/m", "property": "Bader charges", "method": {"name": "r²SCAN, with Bader's analysis of the density", "program": "our DFT code", "known_error": "In our tests on over 100 crystals, our DFT code's and VASP's mean charges of an element differed by 0.01 e in the median, and by about 0.3 e at most, in perchlorates, where our DFT code's match a calculation with all the electrons."}, "notes": ["Sites are numbered by element in the order of the structure's list, and are given only where an element's atoms differ by 0.05 e or more.", "A Bader charge is not an oxidation state: in a salt it's usually smaller, and in an alloy it also counts how the atoms share the space.", "Our own script averages the atoms' charges, and gives any maximum of the density on a bond between two like atoms of a non-metal or metalloid to those atoms.", "Electrons between the atoms, as in an electride, count as an atom's unless the density has a maximum there.", "The values leave out spin–orbit coupling."], "structure": {"cell": {"a": 9.141, "b": 3.565, "c": 9.887, "beta": 115}, "sites": [["Bi", "2e", 0.0179, 0.25, 0.3831], ["Ni", "2e", 0.4748, 0.25, 0.0871], ["Nb", "2e", 0.534, 0.25, 0.7087], ["Se", "2e", 0.2557, 0.25, 0.1524], ["Se", "2e", 0.3358, 0.25, 0.8233], ["Se", "2e", 0.6546, 0.25, 0.4987]], "relaxed_in": "r²SCAN", "starting_structure": "a calculated one from the Alexandria database"}, "values": {"mean_charges_e": {"Bi": 0.4, "Ni": 0.18, "Nb": 1.61, "Se": -0.73}, "charges_of_unlike_sites_e": {"Se1": -0.71, "Se2": -0.61, "Se3": -0.87}, "mean_basin_volumes_Å3": {"Bi": 33.5, "Ni": 12.4, "Nb": 13.3, "Se": 28.6}}, "ground_state": {"method": "r²SCAN", "program": "our DFT code", "energy_above_hull_meV_per_atom": 90, "magnetic_order": "none"}, "run_times": {"this_property": ["Our DFT code, r²SCAN single point with Bader charges (12 atoms, 294 k-points): 29 s on 16 vCPUs (Intel Xeon)."]}}